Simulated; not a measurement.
{"step": "Mo(cyclo[CCHCHCHCHCH])(C6H6)* → Mo(C6H6)* + cyclo[CCHCHCHCHCH]*", "abbreviations": {"C6H6": "benzene, C6H6"}, "face": "Mo₅Si₃(110)", "about": "Part of a network of reactions for the thermal atomic layer deposition of Mo5Si3 on itself. The slab was cut from the crystal at rev-vdW-DF2's lattice (a = 9.661, c = 4.905 Å), and is 6.8 Å thick, with its lowest 39% of atoms held and Si outermost. In rev-vdW-DF2 it had the lowest surface energy of 18 endings of 3 low-index faces that aren't polar, each in its smallest cell, at chemical potentials midway between those of the film's equilibria with its two neighbouring solids. In rev-vdW-DF2's tests of this slab with Cl, CO and an adatom, a finer k-mesh than the energies' moved an energy of adsorption by up to 0.01 eV (0.7%), a wider cell (where the site was the same) by 0.010 eV (0.5%), and more held layers by 0.11 eV (5.8%), where the percentages are of those energies' mean size.", "method": "Plane-wave PAW DFT in our DFT code. rev-vdW-DF2 made the structures and vibrations, from starts that learned potentials proposed, and r²SCAN+rVV10, optB88-vdW and RPBE are single points on those structures. optB88-vdW is close kin to rev-vdW-DF2, so their agreement shows little, and RPBE has no dispersion, so it binds large fragments too weakly. A star marks what is adsorbed. Each fragment is alone in its cell on a clean face, where a film that grows is crowded and rough. Energies are electronic, with no zero-point energy unless they say so. The slab is Mo50Si40, with its lowest 35 atoms held, in a cell of 1.68 nm² by 25 Å, with a dipole correction. Its k-mesh is 2×2 shifted for structures and 3×3 shifted for energies, which are extrapolated from a Gaussian smearing of 0.2 eV. Each energy had a search for lower electronic states. rev-vdW-DF2's also tested for a magnet, and the other methods have spin only where it found one. Wavenumbers are with the slab held still, so by the reduced mass the stretch of a bond to one of its atoms is too low, by up to about half where that atom is much the lighter. Reactants and products are each at their lowest found, and apart, from runs that aren't among those timed here. Atoms count as bonded within 1.22 times the sum of their covalent radii plus 0.1 Å, and hollows of different stacking aren't told apart.", "search": "The learned potential PET-MAD began 32 scans, and refined the lowest, which it also tried at 24 other places. Another learned potential climbed from 32 copies of the lowest tops. DFT tried 1 of the lowest paths, and a lower one may exist. Moves between sites and conformers are taken to be faster than the step. One calculator jumped between all these structures, which is the likely cause of any warning on its trajectory's energy.", "known_errors": ["Against 15 barriers of small molecules on Ru, Rh, Ir and NiAl, derived from measurements (three are those of functionals that match molecular beams, one of them RPBE), the mean absolute error was 0.41 eV (46% of the mean size) in rev-vdW-DF2, 0.50 (55%) in r²SCAN+rVV10, 0.35 (39%) in optB88-vdW and 0.16 (18%) in RPBE. On average rev-vdW-DF2 put the 7 from the gas 0.56 eV (77%) too low, the 5 splittings on the surface 0.29 eV (31%) too low and the 3 recombinations 0.28 eV (22%) too high. In rev-vdW-DF2, 29 differences between them of over 0.2 eV (0.87 on average) were 58% off, and 86% had the right sign. So rev-vdW-DF2 missed our pass mark (0.2 eV and 25%, with differences under 50% off and 85% right in sign). RPBE met it. Trends between faces are barely tested. No measured case had a halogen, a precursor or a large ligand, or was on Mo or a silicide.", "In all 26 whole reactions that were checked against tabulated enthalpies (of metal halides, carbonyls and RuO₄), all four methods put the way from the gaseous precursor to the film too far uphill, by a mean 1.6 to 1.9 eV a molecule (47% to 57% of the mean size). Their spread doesn't show this error, and how it's shared among the steps is unknown.", "A random 162 steps were searched again on PET-MAD alone, about three times as hard and from another seed. In rev-vdW-DF2 its top was over 0.1 eV lower (about 14% of a typical barrier) in 24, and that much higher in 11. Only 10 of the lower ones were converged saddles that lead to the products, and those were at most 0.5 eV lower.", "As a test of the program alone, VASP made r²SCAN+rVV10 single points on the same structures for 1099 steps of smaller fragments without spin. Its barriers differed from our DFT code's by a mean 0.004 eV (0.6% of their mean size), and by at most 0.03."], "outcome": "The top is a saddle that was converged on DFT's forces, with a negative curvature along its mode. DFT relaxations from its two sides gave the structures before and after it. Those could stop at 0.05 eV/Å, so either may be a shelf and no true minimum.", "top_above_the_reactants_eV": {"rev-vdW-DF2": 0.69, "r²SCAN+rVV10": 0.78, "optB88-vdW": 0.74, "RPBE": 0.98, "range": "0.29 eV, 36% of their mean size (0.09 eV without RPBE)"}, "reaction_energy_eV": {"rev-vdW-DF2": -0.61, "r²SCAN+rVV10": -0.64, "optB88-vdW": -0.58, "RPBE": -0.71, "range": "0.13 eV, 20% of their mean size (0.06 eV without RPBE)", "signs": "agree"}, "rates": {"about": "By transition-state theory, at kT/h over the highest in free energy of the top and the two sides, with no tunnelling, diffusion or count of equivalent paths. Where two fragments meet, a constant is per site, and is to be multiplied by both coverages. The adsorbate's atoms vibrate harmonically on a rigid slab, with imaginary modes and those under 50 cm⁻¹ raised to that, which understates the entropy of what is loosely bound.", "°C": [200, 300, 400], "forward": {"rev-vdW-DF2_zero_point_change_to_the_top_eV": -0.03, "rev-vdW-DF2_prefactor_over_the_top_at_300_°C_per_s": "3.5e+12", "log10_rate_constant_per_s": {"rev-vdW-DF2": [5.5, 6.7, 7.6], "r²SCAN+rVV10": [4.6, 6.0, 7.0], "optB88-vdW": [4.9, 6.3, 7.2], "RPBE": [2.4, 4.2, 5.5], "range": [3.1, 2.5, 2.1], "range_without_RPBE": [0.9, 0.7, 0.6]}}, "backward": {"rev-vdW-DF2_zero_point_change_to_the_top_eV": -0.04, "rev-vdW-DF2_prefactor_over_the_top_at_300_°C_per_s": "1.3e+12", "log10_rate_constant_per_s": {"rev-vdW-DF2": [-1.3, 1.0, 2.7], "r²SCAN+rVV10": [-2.6, 0.0, 1.8], "optB88-vdW": [-1.5, 0.9, 2.5], "RPBE": [-5.5, -2.4, -0.2], "range": [4.2, 3.4, 2.9], "range_without_RPBE": [1.3, 1.0, 0.9]}}}, "in_rev-vdW-DF2": {"apart": {"Mo(cyclo[CCHCHCHCHCH])(C6H6)*": "Mo to 1 Mo and 2 Si; C to 2 Mo", "Mo(C6H6)*": "Mo to 3 Mo and 3 Si", "cyclo[CCHCHCHCHCH]*": "C to 2 Mo"}, "along_the_path": {"before": {"eV_against_the_top_on_the_structures_mesh": -0.25, "parting_Mo1–C14_Å": 2.23, "bonded": "Mo to 3 Mo and 3 Si; C to 1 Mo; C to 2 Mo; H to 1 Mo"}, "top": {"eV_against_the_top_on_the_structures_mesh": 0.0, "parting_Mo1–C14_Å": 2.7, "bonded": "Mo to 3 Mo and 3 Si; C to 1 Mo (×2); H to 1 Mo"}, "after": {"eV_against_the_top_on_the_structures_mesh": -0.57, "parting_Mo1–C14_Å": 3.61, "bonded": "Mo to 3 Mo and 3 Si; C to 2 Mo; C to 1 Mo"}}, "at_the_top": {"bonds_to_the_slab_Å": {"Mo1–Si(s)": [2.52, 2.54, 2.57], "Mo1–Mo(s)": [3.17, 3.19, 3.2], "C14–Mo(s)": [2.19], "C15–Mo(s)": [2.53], "H16–Mo(s)": [2.12]}, "own_bonds_Å": {"Mo1–C2": 2.39, "Mo1–C4": 2.39, "C2–C4": 1.41, "Mo1–C6": 2.37, "C4–C6": 1.42, "Mo1–C8": 2.36, "C6–C8": 1.41, "Mo1–C10": 2.32, "C8–C10": 1.42, "Mo1–C12": 2.35, "C2–C12": 1.41, "C10–C12": 1.43, "C14–C15": 1.42, "C15–C17": 1.41, "C17–C19": 1.39, "C19–C21": 1.41, "C14–C23": 1.43, "C21–C23": 1.39}, "bader_charge_e": -0.05, "bader_charges_e": {"Mo1": 0.71, "C2": -0.08, "C4": -0.1, "C6": -0.1, "C8": -0.09, "C10": -0.12, "C12": -0.13, "C14": -0.34, "C15": -0.16, "C17": -0.03, "C19": -0.02, "C21": -0.03, "C23": -0.04}, "work_function_eV": {"clean": 4.94, "with_it": 4.0}, "d_band_centre_of_the_bonded_atoms_when_clean_eV": -0.34, "largest_move_of_a_slab_atom_Å": 0.2, "wavenumbers_cm-1": "129i 49 56 65 82 97 144 160 169 174 208 264 281 303 314 393 404 417 428 581 589 604 606 610 679 703 776 806 836 848 860 906 913 917 940 943 961 966 979 986 995 1010 1023 1066 1119 1130 1135 1136 1147 1216 1308 1312 1380 1383 1403 1425 1429 1472 1498 1499 1533 2709 3012 3061 3071 3072 3077 3083 3098 3106 3110 3128", "structure_Å": "Mo1 0.00 0.00 1.09; C2 -0.45 -1.97 2.38; H3 -0.43 -3.00 2.02; C4 0.71 -1.38 2.91; H5 1.64 -1.95 2.96; C6 0.69 -0.03 3.36; H7 1.60 0.41 3.77; C8 -0.49 0.74 3.28; H9 -0.50 1.77 3.63; C10 -1.65 0.16 2.72; H11 -2.58 0.72 2.68; C12 -1.63 -1.20 2.27; H13 -2.54 -1.66 1.88; C14 2.62 0.62 1.27; C15 3.34 -0.59 1.46; H16 2.93 -1.54 1.04; C17 4.38 -0.73 2.40; H18 4.89 -1.69 2.51; C19 4.75 0.35 3.19; H20 5.57 0.26 3.90; C21 4.03 1.55 3.08; H22 4.28 2.40 3.72; C23 2.97 1.66 2.19; H24 2.38 2.58 2.20; Mo(s) -0.32 0.81 -1.97; Si(s) 0.81 -1.34 -0.91; Mo(s) 2.27 1.06 -0.85; Mo(s) -1.99 -1.34 -1.03; Si(s) 0.12 2.38 0.13; Si(s) -1.96 1.14 -0.01; Mo(s) 3.68 -1.34 -0.93"}}, "notes": ["Whatever has over nine atoms other than H is in a wider cell than the rest. Each energy is taken against its own cell's clean slab."], "run_times": ["a search for a fragment's poses with the learned potential PET-MAD (114 atoms): 1,326 s on 16 vCPUs (AMD EPYC).", "a search for a step's saddles with the learned potential PET-MAD (114 atoms): 1,119 s on 16 vCPUs (AMD EPYC).", "rev-vdW-DF2 search for a saddle and its ends in our DFT code, with the learned potential PET-MAD choosing the steps (114 atoms): 5,518 s on 16 vCPUs (Intel Xeon).", "rev-vdW-DF2 relaxation of a slab in our DFT code (90 atoms): 49 s on 16 vCPUs (AMD EPYC).", "rev-vdW-DF2 single point on a slab in our DFT code, with a search for lower electronic states, 3 runs (90 to 114 atoms): 79 to 879 s each on 16 vCPUs (AMD EPYC, Intel Xeon).", "r²SCAN+rVV10 single point on a slab in our DFT code, with a search for lower electronic states, 2 runs (90 to 114 atoms): 182 to 216 s each on 16 vCPUs (AMD EPYC).", "optB88-vdW single point on a slab in our DFT code, with a search for lower electronic states, 2 runs (90 to 114 atoms): 105 to 248 s each on 16 vCPUs (Intel Xeon).", "RPBE single point on a slab in our DFT code, with a search for lower electronic states, 2 runs (90 to 114 atoms): 70 to 86 s each on 16 vCPUs (AMD EPYC).", "searches for saddles and their ends with a learned potential, and not DFT (114 atoms): 25 s on one shared H100.", "rev-vdW-DF2 force constants of an adsorbate by finite differences in our DFT code, 4 runs (114 atoms): 864 to 1,107 s each on 16 vCPUs (AMD EPYC, Intel Xeon)."]}